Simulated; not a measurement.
{"material": "amorphous Al₅₄Hf₄₆ oxynitride with 31% N", "nominal_atomic_percent": {"Al": 21.62, "Hf": 18.42, "N": 18.59, "O": 41.38}, "how_its_cells_were_made": "The learned potential PET-MAD-S 1.6 cooled 6 melts of about 100 atoms (starting temperature 4000 to 4400 K) at 89 to 98 K/ps, with its pressure corrected to DFT's, to 45% of their starting temperature, and then to 300 K in a few ps. VASP, in r²SCAN+rVV10 without spin, then relaxed each glass's atoms and volume at 0 K. Springs kept the hot anions from pairing. So fast a quench leaves more disorder than a real glass has, and the composition may really crystallise or unmix.", "cell": "Number 3 of 6. One cell's values scatter about the glass's.", "atoms_in_the_cell": {"Al": 23, "Hf": 18, "N": 19, "O": 42}, "structure": {"method": "A learned potential's quench, last relaxed in r²SCAN+rVV10 by our DFT code.", "cubic_cell_side_angstrom": 10.729, "positions_angstrom": {"Al": [[9.21, 0.08, 2.4], [9.59, 0.19, 10.42], [1.03, 5.95, 1.04], [1.02, 9.45, 6.25], [8.97, 4.51, 1.5], [8.35, 2.83, 3.28], [6.09, 3.82, 5.75], [6.41, 5.6, 0.4], [9.9, 8.41, 1.61], [3.41, 7.67, 5.56], [5.28, 8.78, 8.01], [2.63, 10.65, 3.87], [9.27, 8.12, 4.46], [6.75, 5.97, 3.22], [4.9, 10.15, 5.24], [10.48, 3.83, 6.77], [0.32, 1.03, 7.93], [5.3, 7.73, 1.74], [10.7, 5.21, 4.0], [2.29, 8.66, 1.32], [6.9, 9.3, 3.13], [7.06, 1.76, 0.72], [1.72, 3.21, 2.78]], "Hf": [[3.26, 5.77, 9.29], [4.48, 10.56, 0.48], [1.48, 0.75, 0.92], [3.4, 5.66, 2.78], [6.62, 6.64, 6.39], [6.42, 3.89, 8.88], [0.78, 6.44, 7.34], [7.97, 1.37, 5.69], [9.37, 6.17, 9.6], [3.0, 3.32, 7.18], [2.29, 8.7, 8.83], [0.24, 1.67, 4.9], [8.74, 9.19, 7.31], [5.84, 0.92, 8.13], [0.5, 3.5, 9.85], [3.57, 3.4, 0.39], [7.17, 9.0, 10.45], [4.94, 2.35, 3.54]], "N": [[2.44, 3.77, 9.33], [7.66, 5.19, 9.73], [8.74, 9.12, 2.96], [9.23, 1.23, 3.82], [10.38, 4.71, 8.36], [5.03, 4.58, 10.23], [6.8, 2.63, 4.33], [0.04, 1.43, 9.74], [8.15, 2.91, 1.47], [10.54, 10.25, 1.19], [2.58, 9.7, 10.58], [5.93, 9.5, 1.51], [10.33, 5.06, 0.38], [2.0, 8.0, 6.68], [5.56, 10.09, 9.52], [1.1, 2.44, 6.93], [1.49, 6.93, 9.36], [3.55, 3.56, 2.56], [6.71, 5.37, 4.89]], "O": [[6.05, 7.32, 0.16], [7.98, 7.95, 5.7], [6.99, 8.16, 8.22], [4.41, 2.3, 8.12], [6.48, 10.33, 4.5], [1.56, 1.38, 3.05], [9.35, 2.88, 5.84], [3.57, 9.17, 4.59], [8.78, 9.91, 9.25], [8.94, 7.83, 0.22], [4.7, 10.25, 7.01], [3.29, 1.45, 0.15], [3.36, 6.27, 4.58], [1.11, 10.17, 7.89], [1.38, 10.68, 5.1], [5.32, 5.74, 2.07], [4.36, 3.32, 5.48], [8.08, 0.24, 0.78], [2.7, 5.44, 0.62], [3.55, 7.6, 1.89], [1.31, 5.24, 2.7], [5.47, 1.59, 1.57], [0.08, 5.32, 5.79], [5.82, 4.96, 7.3], [9.78, 7.47, 7.98], [7.7, 5.72, 1.74], [10.07, 6.85, 3.64], [4.06, 7.72, 8.79], [4.06, 0.82, 4.4], [0.82, 7.68, 1.45], [6.72, 1.98, 9.71], [0.89, 3.46, 4.31], [1.32, 2.9, 1.05], [6.26, 7.67, 3.3], [9.4, 4.27, 3.24], [7.29, 10.69, 7.01], [10.18, 8.91, 5.75], [2.7, 10.14, 2.21], [5.03, 7.81, 6.35], [2.69, 5.34, 7.33], [9.76, 0.51, 6.75], [6.82, 2.58, 7.02]]}}, "density": {"method": "The volume that VASP's r²SCAN+rVV10 gave after the learned potential's quench.", "known_error": "It was 4% from the measured density (root mean square) in 45 oxide glasses and dense films.", "g_per_cm3": 6.42}, "thermal_conductivity": {"method": "Calculated by the harmonic theory of Allen and Feldman, in r²SCAN+rVV10 without spin, by our plane-wave PAW DFT code. That relaxed the cell's atoms again at its volume, to 0.003 eV/Å, and found its force constants by perturbation theory, at 500 eV and Γ. They were interpolated to 4×4×4 wavevectors, with the long-ranged forces of the Born charges. A mode's diffusivity sums its couplings to the others by the heat flux, and we gave that sum's delta function a Gaussian's standard deviation of 1.3 meV, which is four spacings of the lower half of the modes. The modes have Bose–Einstein statistics, and the structure is frozen at every temperature. Anharmonicity, the long free paths of sound waves, any electrons' heat and a film's interfaces are left out.", "known_error": "It usually reads low, and it failed its check on films. For about 55 bulk oxide glasses at room temperature, it gave a median 0.8 of the measured value, and 0.65 to 1.1 for eight in ten. About a quarter of those were measured as diffusivities, which we multiplied by our own heat capacities. For 19 oxide and nitride films the median was 0.8 too, but that range was 0.5 to 1.6, and it predicted the changes between one laboratory's films no better than assuming none. In–Zn and In–Ga–Zn oxides read 0.45 to 0.75, and no oxide of Hf or Zr could be checked. Other temperatures are nearly unchecked, and the cold values can be much lower still, as Si₃N₄'s was at 100 K.", "at_300_k_w_per_m_k": 0.845, "along_x_y_and_z_at_300_k_w_per_m_k": [0.79, 0.932, 0.814], "by_temperature_w_per_m_k": {"100 K": 0.351, "150 K": 0.521, "200 K": 0.659, "250 K": 0.766, "300 K": 0.845, "400 K": 0.95, "500 K": 1.01, "600 K": 1.05}}, "dielectric_response": {"method": "Perturbation theory in r²SCAN+rVV10 by our DFT code, on a shifted 2×2×2 mesh, with the ions' part from the harmonic modes at Γ. One soft mode can dominate that part in a cell.", "known_error": "These weren't themselves checked against measurements. In 356 oxide cells both constants were a median 2% above those of a method in VASP, whose static constant erred by about 25% against measured oxides. That one was 1.6 to 1.8 times too high for five of nine films with much La or Zr, and only 0.4 to 0.6 of the four highest measured constants, those of Nb₂O₅, SrTa₂O₆, LaLuO₃ and a bismuth borate.", "electronic_dielectric_constant": 4.17, "static_dielectric_constant": 14.8, "mean_born_charges_e": {"Al": 2.8, "Hf": 4.59, "N": -2.75, "O": -2.26}}, "run_times": ["r²SCAN+rVV10 relaxation, perturbation theory with a field and Allen–Feldman sums in our DFT code (102 atoms): 616 s on 16 vCPUs (AMD EPYC)."]}